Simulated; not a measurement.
{"formula": "Rb2CaH4", "space_group": "I4/mmm", "property": "Raman spectrum", "method": {"name": "harmonic modes at Γ, from force constants, Born charges and Raman tensors by perturbation theory in r²SCAN, with Placzek's formula for a powder's areas at 532 nm and 300 K, off resonance", "program": "The DFT code, with our own scripts for the modes, their symmetries and their areas", "known_error": "In our tests on 40 insulators, half of 110 measured Raman lines were met within 1.4%, and nine in ten within 7%; the line of largest area was the one that is measured strongest in 8 of 10 crystals (whose spectra we took from memory), and no efficiency was set against a measured one."}, "notes": ["Strongest means of largest area. Widths aren't calculated, and a narrow line may stand taller.", "Only a few kinds of bond are examined in naming a mode's motion, so it may also stretch others.", "The remaining notes are on the crystal's structure and ground state.", "The gap in r²SCAN is typically 20 to 30% too narrow, by our tests."], "structure": {"cell": {"a": 4.481, "c": 14.778}, "sites": [["Rb", "4e", 0, 0, 0.3524], ["Ca", "2a", 0, 0, 0], ["H", "4c", 0, 0.5, 0], ["H", "4e", 0, 0, 0.1558]], "relaxed_in": "r²SCAN", "starting_structure": "a measured one, of the deuterated compound, from the Crystallography Open Database"}, "values": {"lines_allowed_by_symmetry": 4, "strongest_line_cm-1": 961, "strongest_line_percent_of_area": 67, "strongest_line_efficiency_1e-9_per_cm_per_sr": 24, "total_efficiency_1e-9_per_cm_per_sr": 36, "lines": [{"frequency_cm-1": 59, "symmetry": "Eg", "area_percent_of_strongest": "<1", "kinetic_energy_and_motion": "Rb 100%"}, {"frequency_cm-1": 92, "symmetry": "A1g", "area_percent_of_strongest": 34, "kinetic_energy_and_motion": "Rb 100%"}, {"frequency_cm-1": 451, "symmetry": "Eg", "area_percent_of_strongest": 14, "kinetic_energy_and_motion": "H 100%"}, {"frequency_cm-1": 961, "symmetry": "A1g", "area_percent_of_strongest": 100, "kinetic_energy_and_motion": "H 100%; stretches Ca–H"}], "optical_modes_by_where_symmetry_allows_them": {"Raman": "2A1g + 2Eg", "infrared": "3A2u + 4Eu", "neither Raman nor infrared": "B2u"}, "mean_electronic_permittivity": 2.79}, "ground_state": {"method": "r²SCAN", "program": "dft", "energy_above_hull_meV_per_atom": 4, "magnetic_order": "none"}, "notes_on_the_results": {"notes": ["In the vibration at 961 cm⁻¹, with the largest move of an atom taken as 0.1 Å, the first-order changes of length include 0.00 to +0.10 Å for Ca–H (2.24 to 2.30 Å long, and changing most at 2.30).", "For the three strongest lines, the sites with at least 15% of the kinetic energy are: H2 (100%) in the A1g line at 961 cm⁻¹; Rb (100%) in the A1g line at 92 cm⁻¹; H2 (100%) in the Eg line at 451 cm⁻¹. An element's sites are numbered in the structure's order.", "A separate calculation of its harmonic spectrum, by frozen waves, found no imaginary mode at its own wavevectors."]}, "run_times": {"this_property": ["r²SCAN DFPT Γ-point phonons, permittivity and Born charges with their ground state (7 atoms, 75 k-points, further k-points of its own for the field's response): 23 s on 4 vCPUs (Intel Xeon).", "r²SCAN DFPT Raman tensors and χ⁽²⁾ with their ground state (7 atoms, 4×4×4 k-mesh, 6×6×6 k-mesh for the density and further k-points of its own for the field's response): 25 s on 16 vCPUs (Intel Xeon).", "Together these used 8.2 vCPU-minutes."]}}